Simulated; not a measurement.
{"formula": "HfZr2", "space_group": "Cmcm", "property": "orbital make-up of the electronic states", "method": {"name": "r²SCAN, with Löwdin's projections of the states", "program": "our DFT code", "known_error": "In our tests on 61 crystals, our DFT code and VASP agreed within 0.05 eV on a centre and 1 point on a share nine times in ten, but another choice of orbitals often changes a share by 10 to 60% of itself, and typically moves a centre by 0.1 eV, or by 0.3 for an early metal's d and 0.7 for a metal's p."}, "notes": ["Our DFT code projects the states on free atoms' orbitals, made orthogonal by Löwdin's method, and our own script averages over energy, so counts and shares are approximate.", "A shell's centre is the mean energy of the middle 80% of its filled states, over all its element's atoms, and its marks are the means around their 10% and 90% points. Its count includes its share of the bonds, so a formally empty shell has one too.", "Energies are from the Fermi level, and states are counted down to −17 eV. A shell may have gaps between its marks, so its centre is a mean and needn't be a level. Weight in a distant band can pull a mark far out, and the centre too.", "Densities of states are of both spins, and are converged to about 5%, except beside narrow peaks and in dips. Those at the Fermi level are averaged over about 0.1 eV, so beside a steep edge they take in its tail.", "The rest of the states lies in shells that aren't named, such as most elements' outer s, or in no orbital, as between the atoms. Most metals' empty p shells aren't projected on, so their neighbours' counts and shares take in part of that weight.", "These states are calculated without spin–orbit coupling, which would split Hf 5d."], "values": {"filled_shells": {"Hf 5d": {"electrons_per_atom": 3.0, "centre_eV": -1.67, "lower_mark_eV": -3.1, "upper_mark_eV": -0.5}, "Zr 4d": {"electrons_per_atom": 3.1, "centre_eV": -1.6, "lower_mark_eV": -3.0, "upper_mark_eV": -0.5}}, "states_at_the_fermi_level_per_eV_per_atom": 0.69, "mean_states_per_eV_per_atom_in_ranges_from_the_fermi_level": {"−1.5 to 0 eV": 1.11, "−0.3 to 0 eV": 0.64, "0 to 0.3 eV": 1.16, "0 to 1.5 eV": 1.53}, "shares_at_the_fermi_level_percent": {"Zr 4d": 63, "Hf 5d": 25, "the rest": 12}, "states_at_the_fermi_level_per_eV_per_atom_of_its_element": {"Hf 5d": 0.52, "Zr 4d": 0.65}}, "structure": {"cell": {"a": 3.233, "b": 16.798, "c": 5.107}, "sites": [["Hf", "4c", 0, 0.055, 0.25], ["Zr", "4c", 0, 0.3911, 0.25], ["Zr", "4c", 0, 0.7208, 0.25]], "relaxed_in": "r²SCAN", "starting_structure": "a calculated one from the Open Quantum Materials Database"}, "ground_state": {"method": "r²SCAN", "program": "our DFT code", "energy_above_hull_meV_per_atom": 38, "magnetic_order": "none"}, "notes_on_the_results": {"notes": ["Within 1.5 eV of the Fermi level the density of states, per eV and atom and averaged over about 0.1 eV, is highest (1.75) at +1.05 eV. Within 1.5 eV of the Fermi level it is lowest (0.51) at −0.40 eV.", "The remaining notes are on the crystal's structure and ground state.", "The crystal lies 38 meV per atom above another structure of this formula, one from OQMD in space group P6/mmm."]}, "run_times": {"this_property": ["Our DFT code, r²SCAN single point with density of states (6 atoms, 847 k-points, 5,733-point k-mesh for the density of states): 34 s on 16 vCPUs (AMD EPYC)."]}}